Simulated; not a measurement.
{"formula": "Ag2CdGeTeSe3", "space_group": "Cm", "property": "surface energy and band edges", "of": {"face": "(1 1 0)", "terminations": ["half a plane of Cd, with Te at 0.75 Å beneath it as cut", "half a plane of Cd, with Se at 0.90 Å beneath it as cut"]}, "method": {"name": "r²SCAN+rVV10 on a slab, with HSE06 for the band edges that are marked so", "program": "dft", "known_error": "In our tests on ten faces, ionisation energies were on average 0.4 eV off in HSE06 and 0.8 in r²SCAN, and up to 1.1 and 1.7 too low (MgO), and seven faces' affinities 0.3 and 0.4 eV off on average, and up to 0.9 and 1.2; the surface energy is untested."}, "notes": ["The cut leaves half of one plane on each side, and a face that ends in a whole plane can have very different values.", "The cut breaks 3.7 Cd–Se (2.68 to 2.69 Å), 2.5 Ag–Se (2.60 Å), 2.5 Ag–Te (2.77 Å) and 1.2 Cd–Te (2.82 Å) bonds per nm², for the two new faces together.", "The slab's two sides differ, so its energy and stress are their means, and any pair of numbers is in the order of the terminations.", "The slab is bare and stoichiometric. A learned potential (PET-OMat) chose its cut and starting positions, from which r²SCAN+rVV10 relaxed it, with its middle held. A reconstruction may have been missed.", "The values leave out spin–orbit coupling.", "The remaining notes are on the crystal's structure and ground state.", "r²SCAN+rVV10 puts Cu's and Ag's filled d levels too high, so such a compound's gap is typically 0.6 to 1.1 eV too narrow, and can close."], "caution": "Some of these results are doubtful; see the notes after them.", "values": {"mean_surface_energy_J_per_m2": 0.44, "ionisation_energy_eV": [5.04, 5.44], "electron_affinity_eV": [4.86, 5.27], "ionisation_energy_hse06_eV": [5.35, 5.75], "electron_affinity_hse06_eV": [4.65, 5.06], "mean_tensile_surface_stress_averaged_over_directions_N_per_m": 0.1, "outer_atoms_move_out_from_slab_middle_A": [{"Cd": -1.59}, {"Cd": -1.73}]}, "structure": {"cell": {"a": 8.529, "b": 8.358, "c": 7.38, "beta": 124.12}, "sites": [["Ag", "4b", 0, 0.2287, 0], ["Cd", "2a", 0.4705, 0, 0.4801], ["Ge", "2a", 0.9653, 0, 0.4816], ["Te", "2a", 0.3313, 0, 0.7476], ["Se", "2a", 0.8499, 0, 0.7087], ["Se", "4b", 0.3644, 0.2721, 0.2451]], "relaxed_in": "r²SCAN+rVV10", "starting_structure": "a calculated one from the Open Quantum Materials Database", "slab": {"atoms": 64, "thickness_A": 21.6, "surface_cell": {"a": 7.38, "b": 11.24, "gamma": 103.3}}}, "ground_state": {"method": "r²SCAN+rVV10", "program": "dft", "energy_above_hull_meV_per_atom": 40, "magnetic_order": "none"}, "notes_on_the_results": {"notes": ["Relaxing forms new Ag–Cd bonds of 2.88 Å.", "It moves Cd atoms by up to 1.9 Å, so the values are of a face that has rearranged, and may no longer end as it was cut.", "Another cut of this face gives 0.51 J/m², as the mean of its two sides."]}, "run_times": {"this_property": ["The learned potential PET-OMat, first guess at the structure, which DFT may not use (8 atoms): 13 s on 4 vCPUs (AMD EPYC).", "The learned potential PET-OMat, screening and relaxations of candidate slabs, 4 runs (at most 128 atoms): from 48 s (1 face) to 3.6 min (14 faces) on 16 vCPUs, summing to 6.7 min.", "r²SCAN+rVV10 single point, 30 runs: from 21 s (32 atoms, 6 k-points, cell with vacuum) to 9.7 min (96 atoms, 25 k-points, cell with vacuum) on 16 vCPUs, summing to 77 min.", "r²SCAN+rVV10 single point, 2 runs (8 atoms, 150 k-points): 17 to 21 s each on 4 vCPUs (AMD EPYC).", "r²SCAN+rVV10 relaxation in a fixed cell, 7 runs (cell with vacuum): from 64 s (32 atoms, 8 k-points, 6 steps) to 3.7 min (64 atoms, 6 k-points, 9 steps) on 16 vCPUs (AMD EPYC), summing to 16 min.", "r²SCAN+rVV10 single point with band energies, 3 runs (cell with vacuum): from 3.5 min (48 atoms, 15 k-points, bands at 22 k-points) to 3.8 min (64 atoms, 12 k-points, bands at 17 k-points) on 16 vCPUs (AMD EPYC), summing to 11 min.", "r²SCAN+rVV10 single point with band energies, 2 runs (8 atoms, bands at 1 k-point): 16 s (75 k-points) and 19 s (100 k-points) on 4 vCPUs (AMD EPYC).", "HSE06 single point with band energies, 2 runs (8 atoms, 75 k-points): 38 s (bands at 1 k-point) and 47 s (bands at 5 k-points) on 16 vCPUs (AMD EPYC).", "HSE06 single point, 2 runs: 2.2 min (8 atoms, 75 k-points) and 24 min (32 atoms, 6 k-points, cell with vacuum) on 16 vCPUs.", "HSE06 single point, 2 runs (48 atoms, 6 k-points, cell with vacuum): 43 to 51 min each on 32 vCPUs (AMD EPYC).", "Together these used 87 vCPU-hours.", "These runs were for 7 cuts of its faces together."]}}